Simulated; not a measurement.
{"formula": "Ba10MgMn6O24F2", "space_group": "P1", "property": "effective masses", "method": {"name": "r²SCAN+U without spin–orbit coupling or phonons, as the bare bands' conductivity masses, averaged over each edge's carriers at 300 K", "program": "The DFT code and BoltzTraP2 26.3.1"}, "notes": ["A carrier's mass is the harmonic mean over directions.", "The distance to the next band is the least at one k-point, among the states within 0.1 eV of the edge.", "A density-of-states mass is that of one band with both spins which would hold as many carriers.", "The moments are held in their order, which a real crystal may have lost at 300 K. Another order, even of nearly the same energy, can halve or double a heavy mass.", "Values are capped at 50 mₑ. A heavier mass is only rough, and the interpolation's noise can make it far too light.", "These masses can depend strongly on the U, and with the same U two codes differed by a quarter in one of our tests. Real carriers in such a crystal may hop as small polarons, which are left out.", "Coordinates of k are in the reciprocal axes of the conventional cell.", "The remaining notes are on the crystal's structure and ground state.", "In our tests on oxides, the gap in r²SCAN with a U missed measured ones by 0.5 eV on average, and was about as often too wide as too narrow.", "r²SCAN+U can choose the wrong magnetic order, or give one to a crystal that really has none."], "caution": "Some of these results are doubtful; see the notes after them.", "structure": {"cell": {"a": 8.08, "b": 10.256, "c": 10.353, "alpha": 119.39, "beta": 89.52, "gamma": 92.46}, "sites": [["Ba", "1a", 0, 0, 0], ["Ba", "1a", -0.0071, 0.7168, 0.5018], ["Ba", "1a", 0.221, 0.3287, 0.4366], ["Ba", "1a", 0.2506, 0.6614, 0.0786], ["Ba", "1a", 0.4731, 0.2427, 0.9897], ["Ba", "1a", 0.5045, 0.7487, 0.7661], ["Ba", "1a", 0.5496, 0.9598, 0.4832], ["Ba", "1a", 0.7067, 0.3347, 0.4176], ["Ba", "1a", 0.7589, 0.6631, 0.0957], ["Ba", "1a", 0.8794, 0.2386, 0.7757], ["Mg", "1a", 0.1915, 0.0689, 0.6159], ["Mn", "1a", -0.0118, 0.6177, 0.7835], ["Mn", "1a", 0.0237, 0.9576, 0.36], ["Mn", "1a", 0.4789, 0.5899, 0.3818], ["Mn", "1a", 0.4887, 0.3478, 0.7188], ["Mn", "1a", 0.4909, 0.0161, 0.1475], ["Mn", "1a", 0.9823, 0.3858, 0.1352], ["O", "1a", -0.0245, 0.5072, 0.5972], ["O", "1a", -0.0097, 0.5205, 0.8773], ["O", "1a", 0.0181, 0.8758, 0.1648], ["O", "1a", 0.0302, 0.5714, 0.2163], ["O", "1a", 0.0497, 0.1481, 0.5205], ["O", "1a", 0.1136, 0.2878, -0.002], ["O", "1a", 0.16, 0.7316, 0.8328], ["O", "1a", 0.1917, 0.8912, 0.4176], ["O", "1a", 0.3342, 0.0401, 0.054], ["O", "1a", 0.3283, 0.6663, 0.5076], ["O", "1a", 0.3809, 0.1818, 0.7152], ["O", "1a", 0.4551, 0.4601, 0.6354], ["O", "1a", 0.4513, 0.4011, 0.2903], ["O", "1a", 0.4567, 0.1043, 0.3325], ["O", "1a", 0.5175, 0.4608, 0.9081], ["O", "1a", 0.4911, 0.6595, 0.2642], ["O", "1a", 0.5121, 0.8292, 0.0775], ["O", "1a", 0.6643, 0.0938, 0.118], ["O", "1a", 0.6579, 0.6333, 0.483], ["O", "1a", 0.6599, 0.2532, 0.6175], ["O", "1a", 0.7923, 0.3633, 0.0569], ["O", "1a", 0.8262, 0.7322, 0.8427], ["O", "1a", 0.8424, 0.8766, 0.3889], ["O", "1a", 0.9823, 0.3197, 0.2564], ["F", "1a", 0.0593, 0.9968, 0.7236], ["F", "1a", 0.6493, 0.0101, 0.7573]], "relaxed_in": "r²SCAN+U (U = 1.7 eV on Mn)", "starting_structure": "a calculated one from the Materials Project"}, "values": {"electron_mass_mₑ": 18, "electron_masses_by_direction_mₑ": {"at 4° from a": 9.6, "at 6° from [011]": 16, "at 2° from [01−1]": "over 50"}, "electron_density_of_states_mass_mₑ": 6.8, "effective_density_of_conduction_states_at_300_K_per_cm3": 4.5e+20, "conduction_bottom_at": "zone-boundary point k = (0.5, 0, −0.5)", "distance_to_the_next_conduction_band_of_its_spin_eV": 0.01, "distance_to_the_conduction_bottom_of_the_other_spin_eV": 0.99, "hole_mass_mₑ": "over 50", "hole_masses_by_direction_mₑ": {"at 14° from b": "over 50", "at 14° from the normal to the ab plane": "over 50", "at 3° from a": "over 50"}, "hole_density_of_states_mass_mₑ": 11, "effective_density_of_valence_states_at_300_K_per_cm3": 9.4e+20, "valence_top_at": "Γ", "distance_to_the_next_valence_band_of_its_spin_eV": 0.16, "distance_to_the_valence_top_of_the_other_spin_eV": 1.6}, "ground_state": {"method": "r²SCAN+U", "program": "dft", "energy_above_hull_meV_per_atom": 106, "magnetic_order": "ferromagnetic", "kind_of_order_is_decided_in_this_method": false}, "notes_on_the_results": {"notes": ["Electrons, whose edge lies at the zone-boundary point k = (0.5, 0, −0.5): 9.58 mₑ at 4° from a, 15.7 at 6° from [011] and 410 at 2° from [01−1], with a harmonic mean of 17.6. Their density-of-states mass, that of one band with both spins which would hold as many carriers as all their valleys do, is 6.82 mₑ. At the edge's own wavevector, the next band of its spin lies 0.09 eV higher. Among the states within 0.1 eV of the edge, that vertical distance falls to about 0.01 eV. The other spin's edge lies about 0.99 eV higher.", "The valence band comes within 0.02 eV of its top at the zone-boundary point k = (0.5, 0, −0.5) too.", "Holes, whose edge lies at Γ: 92 mₑ at 14° from b, 300 at 14° from the normal to the ab plane and 1700 at 3° from a, with a harmonic mean of 200. Their band comes within 0.02 eV of that edge at the zone-boundary point k = (0.5, 0, −0.5), where the gap counts as direct. Their density-of-states mass, that of one band with both spins which would hold as many carriers as all their valleys do, is 11.2 mₑ. At the edge's own wavevector, the next band of its spin lies 0.21 eV lower. Among the states within 0.1 eV of the edge, that vertical distance falls to about 0.16 eV. The other spin's edge lies about 1.60 eV lower.", "The gap of these bands, 1.37 eV, is well under HSE06's, 2.72, but HSE06 can overstate the gaps of such compounds, so either may be the nearer.", "The remaining notes are on the crystal's structure and ground state.", "The magnetic order is undecided, since the lowest states are too close to rank with confidence."], "on_the_method": {"known_error": "We have no test on magnets or on bands as narrow as its electrons' and holes', whose masses depend strongly on the functional and the U, and whose real carriers often hop as small polarons."}}, "run_times": {"this_property": ["r²SCAN+U single point with band energies, 7 runs (43 atoms, 64 k-points, spin-polarised): from 74 s (bands at 2 k-points) to 11 min (bands at 191 k-points) on 16 vCPUs, summing to 37 min.", "BoltzTraP2, band interpolation and Boltzmann transport (43 atoms, 11 bands, 193 irreducible k-points): 4 s on 4 vCPUs (AMD EPYC).", "Together these used 10 vCPU-hours."]}}